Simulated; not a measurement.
{"formula": "Sr4La2MgRu2O12", "space_group": "P4/nmm", "property": "Mössbauer parameters", "of": {"nucleus": "99Ru"}, "method": {"name": "r²SCAN", "program": "dft", "known_error": "In our tests its isomer shifts missed 11 measured ones by 0.06 mm/s on average, of a range of 1.9."}, "notes": ["The parameters are for atoms at rest. Velocities are for the γ ray of 89.4 keV. A site's number counts its element's sites in the structure's order.", "The hyperfine field rests on the calculated magnetic order, leaves out its orbital and dipolar parts, which can be as large, and isn't given as a value. In our tests on two oxides, with parallel spins, it was 0.9 and 2.9 times the measured one.", "The isomer shift is against Ru metal, from the density at the nucleus by a straight line that is fitted to the measured shifts of 11 sites. Four of those are complex ions, which we calculated in salts of our own choice. We haven't compared this nucleus's calculated couplings with measured ones.", "The remaining notes are on the crystal's structure and ground state.", "Without a U, r²SCAN can turn an insulating oxide or halide with moments into a metal.", "r²SCAN can give a metal moments that are too large, or that the real one lacks, and can choose the wrong order."], "caution": "Some of these results are doubtful; see the notes after them.", "structure": {"origin_choice": 2, "cell": {"a": 3.887, "c": 37.934}, "sites": [["Sr", "2c", 0.25, 0.25, 0.0348], ["Sr", "2c", 0.25, 0.25, 0.1326], ["Sr", "2c", 0.25, 0.25, 0.7012], ["Sr", "2c", 0.25, 0.25, 0.798], ["La", "2c", 0.25, 0.25, 0.3717], ["La", "2c", 0.25, 0.25, 0.4626], ["Mg", "2c", 0.25, 0.25, 0.5832], ["Ru", "2c", 0.25, 0.25, 0.251], ["Ru", "2c", 0.25, 0.25, 0.9164], ["O", "2c", 0.25, 0.25, 0.1969], ["O", "2c", 0.25, 0.25, 0.3057], ["O", "2c", 0.25, 0.25, 0.524], ["O", "2c", 0.25, 0.25, 0.6395], ["O", "2c", 0.25, 0.25, 0.8623], ["O", "2c", 0.25, 0.25, 0.9705], ["O", "4f", 0.75, 0.25, 0.0836], ["O", "4f", 0.75, 0.25, 0.2505], ["O", "4f", 0.75, 0.25, 0.4172]], "relaxed_in": "r²SCAN", "starting_structure": "a calculated one from the Materials Project"}, "values": {"sites": {"Ru1": {"isomer_shift_mm_per_s": -0.28, "quadrupole_coupling_mm_per_s": null, "contact_hyperfine_field_T": null}, "Ru2": {"isomer_shift_mm_per_s": -0.27, "quadrupole_coupling_mm_per_s": null, "contact_hyperfine_field_T": null}}, "mean_isomer_shift_mm_per_s": -0.28}, "ground_state": {"method": "r²SCAN", "program": "dft", "energy_above_hull_meV_per_atom": 35, "magnetic_order": "ferromagnetic", "kind_of_order_is_decided_in_this_method": false}, "notes_on_the_results": {"notes": ["At Ru1 the quadrupole coupling comes out as 0.20 mm/s in size. That isn't given as a value, since a coarser mesh of k-points changes it by 0.15 mm/s.", "At Ru1 the calculation gives a contact hyperfine field of −35.1 T, counted as positive along the crystal's net spin moment.", "At Ru2 the quadrupole coupling comes out as 0.26 mm/s in size. That isn't given as a value, since a coarser mesh of k-points changes it by 0.11 mm/s.", "At Ru2 the calculation gives a contact hyperfine field of −35.3 T, counted as positive along the crystal's net spin moment.", "The remaining notes are on the crystal's structure and ground state.", "The crystal's relaxation began in space group C2/m with 42 atoms in the primitive cell, and ended within 0.03 Å of the higher symmetry of space group P4/nmm.", "The magnetic order is undecided, since the lowest states are too close to rank with confidence.", "The ground state leaves out spin–orbit coupling, which is strong on Ru, and can change or remove the moments, and with them the order and any gap."]}, "run_times": {"this_property": ["r²SCAN single point with electric field gradients, 2 runs (42 atoms, spin-polarised): 2.5 min (128 k-points) and 4.6 min (196 k-points) on 16 vCPUs (AMD EPYC)."]}}